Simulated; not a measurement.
{"formula": "Bi2Se2S", "space_group": "R-3m", "property": "quasiparticle band gap", "method": {"name": "G₀W₀ from r²SCAN, without phonons or spin–orbit coupling", "program": "dft", "known_error": "In our tests on nine simple compounds of Tl, Pb or Bi, G₀W₀ from r²SCAN was 0.7 eV too wide on average without spin–orbit coupling."}, "notes": ["Spin–orbit coupling on Bi can narrow the gap by tenths of an eV or more where its p or d states form a band edge, above all a degenerate one.", "The DFT code gives the quasiparticle levels, and our own scripts extrapolate them in plane waves and k-points and interpolate them onto a denser mesh of k-points."], "caution": "The crystal's structure or ground state is in some doubt; see the notes after the results.", "structure": {"cell": {"a": 4.096, "c": 28.965}, "sites": [["Bi", "6c", 0, 0, 0.3962], ["Se", "6c", 0, 0, 0.216], ["S", "3a", 0, 0, 0]], "relaxed_in": "r²SCAN+rVV10", "starting_structure": "a calculated one from the Alexandria database"}, "values": {"band_gap_eV": 0.86, "gap_type": "direct", "valence_top_at": "Γ", "conduction_bottom_at": "Γ", "least_direct_gap_eV": 0.86, "numerical_error_eV": 0.06, "quasiparticle_weight_at_valence_top": 0.76, "quasiparticle_weight_at_conduction_bottom": 0.79, "gap_between_the_same_states_in_r²SCAN_eV": 0.62, "gap_between_the_same_states_with_bare_exchange_eV": 4.7, "band_gap_with_spin_orbit_eV": null}, "ground_state": {"method": "r²SCAN+rVV10", "program": "dft", "energy_above_hull_meV_per_atom": 0, "band_gap_eV": 0.59, "band_gap_with_spin_orbit_eV": 0.0, "magnetic_order": "none"}, "notes_on_the_results": {"notes": ["G₀W₀ starts from r²SCAN without rVV10, whose gap on this structure is 0.62 eV.", "On 128 k-points, with the screening and the empty bands cut off at 100 eV, G₀W₀'s gap is an unconverged 0.71 eV. Extrapolating the mesh, from 50 and 128 points, changes that by −0.01 eV. Extrapolating the basis, by runs with harder PAW files and cutoffs of up to 260 eV on a coarser mesh, and by a remainder that is fitted to higher cutoffs in small cells, changes it by +0.16 eV. The numerical error is about ±0.06 eV, mostly from the basis.", "The gap with spin–orbit coupling isn't given as a value. The coupling leaves r²SCAN with little or no gap. Adding its shifts all the same would leave 0.25 eV, which may be far out.", "The remaining notes are on the crystal's structure and ground state.", "Learned potentials relaxed some other structures of this formula and put them higher, and DFT didn't calculate them, so one may still be lower."]}, "run_times": {"this_property": ["G₀W₀@r²SCAN quasiparticle energies with their ground state, 5 runs (5 atoms): from 8 s (4 k-points, 353 bands, 100 eV screening cutoff) to 27 s (4 k-points, 1,377 bands, 260 eV screening cutoff) on 4 vCPUs (AMD EPYC), summing to 79 s.", "G₀W₀@r²SCAN quasiparticle energies with their ground state (5 atoms, 128 k-points, 353 bands, 100 eV screening cutoff): 20 s on 16 vCPUs (AMD EPYC).", "r²SCAN+rVV10 single point with band energies (5 atoms, 200 k-points, bands at 24 k-points): 6 s on 4 vCPUs (AMD EPYC).", "r²SCAN single point, 2 runs (5 atoms): 6 s (100 k-points) and 10 s (338 k-points) on 4 vCPUs (AMD EPYC).", "r²SCAN single point with band energies, 2 runs (5 atoms, 200 k-points): 4 s (bands at 7 k-points) and 7 s (bands at 104 k-points) on 4 vCPUs (AMD EPYC).", "r²SCAN+SOC single point with band energies (5 atoms, 121 k-points, with a search for the band edges over many further k-points): 9 s on 16 vCPUs (AMD EPYC).", "Together these used 15 vCPU-minutes."]}}